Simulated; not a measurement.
{"formula": "Ni3Sn2As2", "space_group": "R-3m", "property": "Bader charges", "method": {"name": "r²SCAN, with Bader's analysis of the density", "program": "our DFT code", "known_error": "In our tests on over 100 crystals, our DFT code's and VASP's mean charges of an element differed by 0.01 e in the median, and by about 0.3 e at most, in perchlorates, where our DFT code's match a calculation with all the electrons."}, "notes": ["A Bader charge is not an oxidation state: in a salt it's usually smaller, and in an alloy it also counts how the atoms share the space.", "Our own script averages the atoms' charges, and gives any maximum of the density on a bond between two like atoms of a non-metal or metalloid to those atoms.", "Electrons between the atoms, as in an electride, count as an atom's unless the density has a maximum there.", "The values leave out spin–orbit coupling."], "values": {"mean_charges_e": {"Ni": -0.13, "Sn": 0.63, "As": -0.44}, "mean_basin_volumes_Å3": {"Ni": 12.4, "Sn": 19.0, "As": 19.9}}, "structure": {"cell": {"a": 5.302, "c": 14.141}, "sites": [["Ni", "9d", 0.5, 0, 0.5], ["Sn", "3a", 0, 0, 0], ["Sn", "3b", 0, 0, 0.5], ["As", "6c", 0, 0, 0.2899]], "relaxed_in": "r²SCAN", "starting_structure": "a calculated one from the Alexandria database"}, "ground_state": {"method": "r²SCAN", "program": "our DFT code", "energy_above_hull_meV_per_atom": 117, "magnetic_order": "none"}, "run_times": {"this_property": ["Our DFT code, r²SCAN single point with Bader charges (7 atoms, 800 k-points): 34 s on 4 vCPUs (Intel Xeon)."]}}